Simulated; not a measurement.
{"formula": "Rb3Pa3TiS8", "space_group": "R-3m", "property": "relaxed structure and formation energy", "method": {"name": "r²SCAN+rVV10", "program": "dft", "known_error": "On compounds of Pa to Cm in our tests, with or without rVV10, it missed over 50 measured formation enthalpies by 0.07 to 0.08 eV per atom and 147 volumes by 2.2% on average. Its competing phases and elements may have used any of our builds. Put on one zero, their energies agreed within 0.13 meV per atom in nine of ten, but about one magnetic run in fifty ended in another state."}, "notes": ["A learned potential took the relaxation's first steps, and DFT finished it. No distortion of lower symmetry was looked for, except any that an order of spins or orbitals brings, so the crystal may be unstable against one.", "The values with spin–orbit coupling rest on a further run, with no atom moved and the spins started along c. All the others leave it out. With Pa to Cm we haven't tested the coupling's effect on the formation energy against measurement, and it can differ much between functionals and between programs.", "The hull is built from a list of measured and predicted phases of these elements, in the same method. Most of those were relaxed by a learned potential and then loosely by DFT, which in a few left the potential's cell as it was.", "In our tests the cohesive energies of 22 transition metals missed by 0.4 eV per atom on average, and a compound carries its elements' errors in proportion.", "In our tests the cohesive energies of Th to Cm missed by up to 1 eV per atom.", "A label such as S1 counts that element's sites, in the structure's order.", "Our list of phases has no other structure of this formula, so none was compared.", "Few compounds of Pa have been made, so a missing competing phase is likelier than usual.", "A partly filled 5f shell has several states in r²SCAN, and a calculation can end in one that is up to 0.1 eV per atom above the lowest, with another gap and another ranking of the magnetic orders.", "The moments on protactinium are the spins alone, without the orbital moment, which opposes the spin and is usually as large or larger. The real moments on protactinium, and their order, may be quite different, or they may vanish.", "Protactinium has no stable isotope, so this crystal is radioactive.", "Its gap is called direct or indirect in the zone of the magnetic cell, which is twice as large as the crystal's primitive cell and folds its bands. r²SCAN puts the filled 5f levels of protactinium too high and the empty ones too low, so the real gap may be much wider than r²SCAN's.", "Its two gaps alone don't show whether spin–orbit coupling has inverted the bands.", "r²SCAN+rVV10 can choose the wrong magnetic order, or give one to a crystal that really has none."], "caution": "Some of these results are doubtful; see the notes after them.", "values": {"formation_energy_eV_per_atom": -1.727, "energy_above_hull_meV_per_atom": 78, "cohesive_energy_eV_per_atom": 5.23, "band_gap_eV": 0.09, "gap_is_direct": true, "least_direct_gap_eV": 0.09, "density_g_per_cm3": 4.95, "volume_Å3_per_atom": 28.02, "magnetic_order": "antiferromagnetic", "kind_of_order_is_decided_in_this_method": false, "net_moment_μB_per_formula_unit": 0.0, "formation_energy_with_spin_orbit_eV_per_atom": -1.727, "band_gap_with_spin_orbit_eV": 0.06, "dimensions_of_bonding": 3, "is_polar": false, "nearest_neighbours_Å": {"Ti–S": 2.62, "Pa–S": 2.74, "Rb–S": 3.26}, "neighbours": {"Rb": "6 S (2 at 3.26 and 4 at 3.31 Å)", "Pa": "6 S (4 at 2.74 and 2 at 2.77 Å) [PaS₆ octahedron, angles 83 to 97°]", "Ti": "6 S at 2.62 Å [TiS₆ octahedron]", "S1": "3 Pa at 2.77 Å and 3 Rb at 3.26 Å", "S2": "1 Ti at 2.62 Å, 2 Pa at 2.74 Å and 2 Rb at 3.31 Å"}, "shortest_distances_of_other_pairs_Å": {"Rb–Rb": 3.93, "Pa–Pa": 3.93, "Pa–Ti": 3.93}, "lowest_mixture_of_other_formulas": [{"formula": "Rb2PaS3", "space_group": "C2/m", "share_of_atoms": 0.4, "formation_energy_eV_per_atom": -1.767, "structure_is_from": "Alexandria"}, {"formula": "Rb2Pa2S5", "space_group": "Cmce", "share_of_atoms": 0.3, "formation_energy_eV_per_atom": -1.844, "structure_is_from": "Alexandria"}, {"formula": "Pa2S3", "space_group": "Pnma", "share_of_atoms": 0.167, "formation_energy_eV_per_atom": -1.912, "structure_is_by_analogy": true}, {"formula": "TiS", "space_group": "P-6m2", "share_of_atoms": 0.133, "formation_energy_eV_per_atom": -1.698, "structure_is_from": "the Materials Project"}], "energy_above_that_mixture_meV_per_atom": 78}, "structure": {"cell": {"a": 7.867, "c": 23.523}, "sites": [["Rb", "9d", 0.5, 0, 0.5], ["Pa", "9e", 0.5, 0, 0], ["Ti", "3a", 0, 0, 0], ["S", "6c", 0, 0, 0.2659], ["S", "18h", 0.1598, 0.8402, 0.0622]], "relaxed_in": "r²SCAN+rVV10", "before_relaxation": {"source": "a calculated one from the Alexandria database", "space_group": "R-3m", "cell": {"a": 7.848, "c": 23.903}, "sites": [["Rb", "9d", 0.5, 0, 0.5], ["Pa", "9e", 0.5, 0, 0], ["Ti", "3a", 0, 0, 0], ["S", "6c", 0, 0, 0.2665], ["S", "18h", 0.1588, 0.8412, 0.0614]]}}, "notes_on_the_results": {"notes": ["Through its 6 S, Pa shares edges with 4 Pa and 2 Ti. Through its 6 S, Ti shares edges with 6 Pa. That count leaves out Rb.", "The formation energy is relative to bcc Rb, tetragonal Pa, ω-Ti (lower in r²SCAN+rVV10 than its usual form) and orthorhombic S₈.", "The magnetic order is undecided, since the lowest states are too close to rank with confidence.", "The Ti ions lie on a symmetry axis and, by a rough count from the net moment, may have their d level partly filled, and no run started from a Jahn–Teller distortion that alternates from ion to ion. So r²SCAN+rVV10 could have missed a gap that needs such a distortion, or an order of the orbitals or charges."]}, "run_times": {"relaxation_and_ground_state": ["The learned potential PET-MAD, first guess at the structure, which DFT may not use (15 atoms): 14 s on 4 vCPUs (AMD EPYC).", "r²SCAN+rVV10 single point, 2 runs (15 atoms): 14 s (108 k-points, light settings) and 27 s (25 k-points, spin-polarised) on 4 vCPUs (Intel Xeon).", "r²SCAN+rVV10 single point, 17 runs (spin-polarised): from 10 s (15 atoms, 108 k-points, light settings) to 93 s (30 atoms, 128 k-points) on 16 vCPUs, summing to 10 min.", "r²SCAN+rVV10 relaxation, 2 runs (spin-polarised): 26 s (15 atoms, 100 k-points, 6 steps) and 53 s (30 atoms, 30 k-points, 7 steps) on 16 vCPUs.", "r²SCAN+rVV10 single point with band energies, 3 runs (30 atoms, spin-polarised): from 16 s (49 k-points, bands at 8 k-points) to 3.4 min (128 k-points, bands at 37 k-points) on 16 vCPUs, summing to 5.4 min.", "r²SCAN+rVV10+SOC single point with band energies, 2 runs (30 atoms, 49 k-points): 85 s (bands at 8 k-points) and 5.6 min (with a search for the band edges over many further k-points) on 16 vCPUs (Intel Xeon).", "Together these used 6.5 vCPU-hours."]}}